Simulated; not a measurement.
{"formula": "Cs3ZnH5", "space_group": "I4/mcm", "property": "elastic stiffness", "method": {"name": "r²SCAN, from the stresses under strains of about 1% with the atoms relaxed, at 0 K", "program": "dft", "known_error": "In our tests of r²SCAN on semiconductors and insulators without moments, the bulk modulus was typically 6% from the measured one (167 crystals), and the shear modulus 4%, mostly too high (57)."}, "notes": ["The constants are the independent ones, in Voigt's notation, with x along a and y in the plane of a and b.", "The first three moduli are a polycrystal's, as Hill's means of Reuss's and Voigt's bounds, and they give the sound speeds and the Debye temperature. The hydrostatic bulk modulus is a single crystal's, in the limit of zero pressure. The minimum conductivity is Cahill's estimate of what vibrations alone would carry in the same solid fully disordered, at high temperature, and isn't the crystal's.", "An elastically stable crystal can still have unstable vibrations.", "The remaining notes are on the crystal's structure and ground state.", "The gap in r²SCAN is typically 20 to 30% too narrow, by our tests."], "values": {"bulk_modulus_GPa": 13.5, "shear_modulus_GPa": 8.8, "young_modulus_GPa": 21.7, "poisson_ratio": 0.23, "elastically_stable": true, "elastic_constants_GPa": {"C11": 21.1, "C12": 8.6, "C13": 8.5, "C33": 29.8, "C44": 9.5, "C66": 10.3}, "density_g_per_cm3": 3.75, "hydrostatic_bulk_modulus_GPa": 13.4, "bulk_modulus_bounds_GPa": [13.4, 13.7], "shear_modulus_bounds_GPa": [8.7, 9.0], "universal_anisotropy_index": 0.19, "bulk_over_shear_modulus": 1.54, "young_moduli_along_x_y_z_GPa": [16.6, 16.6, 24.9], "linear_compressibilities_along_x_y_z_per_TPa": [28.8, 28.8, 17.1], "longitudinal_sound_speed_km_per_s": 2.6, "transverse_sound_speed_km_per_s": 1.53, "mean_sound_speed_km_per_s": 1.7, "debye_temperature_K": 178, "minimum_lattice_thermal_conductivity_W_per_m_K": 0.39}, "structure": {"cell": {"a": 8.246, "c": 12.206}, "sites": [["Cs", "4a", 0, 0, 0.25], ["Cs", "8h", 0.1781, 0.6781, 0], ["Zn", "4b", 0, 0.5, 0.25], ["H", "4c", 0, 0, 0], ["H", "16l", 0.1149, 0.6149, 0.3297]], "relaxed_in": "r²SCAN", "starting_structure": "a calculated one from the Materials Project"}, "ground_state": {"method": "r²SCAN", "program": "dft", "energy_above_hull_meV_per_atom": 0, "magnetic_order": "none"}, "run_times": {"this_property": ["r²SCAN relaxation in a fixed cell for the elastic constants, 5 runs (18 atoms, 75 k-points): from 6 s (1 step) to 18 s (5 steps) on 16 vCPUs (AMD EPYC), summing to 65 s."]}}